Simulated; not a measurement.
{"film": "PtSi", "face": "PtSi(011)", "precursor": "Pt(PF3)4", "co_reactants": ["SiHCl3", "H2"], "about": "A calculated cycle of thermal atomic layer deposition (ALD), in growth on one face of the film itself, so it says nothing of nucleation on another material. Its values are calculated, and use a measurement only where they say so. The precursor and the process may never have been tried, and volatility wasn't calculated. * marks an adsorbed species, (g) a gas and (s) a solid. Formulas show which atoms are joined, and no multiple bonds.", "caveat": "In rev-vdW-DF2's tests of this slab with Cl, CO and an adatom, a finer k-mesh than the energies' moved an energy of adsorption by up to 0.02 eV (1.4%), and more held layers by 0.11 eV (9.7%), where the percentages are of those energies' mean size.", "series": ["Thermal ALD on PtSi(011) with SiHCl3 and then H2, in which the metal's precursor changes", "Thermal ALD on PtSi(011) from Pt(PF3)4, in which the co-reactant changes", "Thermal ALD from Pt(PF3)4 and SiHCl3 and then H2, in which the film or its face changes"], "conditions": "Pt(PF3)4 at 10 Pa for 2 s, then SiHCl3 at 100 Pa for 10 s, then H2 at 100 Pa for 10 s, each followed by 5 s in vacuum.", "method": {"slab": "The slab was cut from the crystal at rev-vdW-DF2's lattice (a = 5.657, b = 3.626, c = 5.967 Å), and is 8.2 Å thick, with its lowest 50% of atoms held and Si outermost. In rev-vdW-DF2 it had the lowest surface energy of 37 endings of 9 low-index faces that aren't polar, each in its smallest cell, at chemical potentials midway between those of the film's equilibria with its two neighbouring solids.", "dft": "Plane-wave PAW DFT in our DFT code. Each adsorbed fragment and each step was calculated alone on a slab about 11 to 14 Å wide. Learned potentials proposed poses and paths, and rev-vdW-DF2 gave the structures and the adsorbates' harmonic vibrations. r²SCAN+rVV10, optB88-vdW and RPBE are single points on those. optB88-vdW is close kin to rev-vdW-DF2, so their agreement shows little. RPBE has no dispersion, and can leave a molecule unbound on those structures, which acts as a false barrier to its landing, so its kinetics means little for bulky precursors.", "network": "The steps were listed by rule: the loss of each ligand, the scissions of small fragments, chosen transfers of H and of ligands, and the ways to volatile products. A step outside that list may be faster. A metal complex or silane that any of our cycles doses is taken only in the pose in which it lands, even where a step makes it on the face. Some have a form that is lower by 0.2 to about 2 eV, so such a step can be far too slow.", "rates": "Harmonic transition-state theory, on the adsorbates' own modes less a saddle's lowest, with those under 50 cm⁻¹ raised to that, and ideal gases with their full entropy. There's no tunnelling, and equivalent paths count once. Diffusion and a molecule's landing in its adsorbed state are assumed to have no barrier. An atom joins or leaves a solid, with no barrier, as a bare adatom. On a flat face a lone one usually lies well above the solid, so the last ligand may leave more easily at a real step or island. A metal atom can also do so with one of the face's O, as at a kink, and in a further run with one halogen. Either can give etching, which may or may not be real. Where DFT's layers of a compound film's own elements, or of Al or Zn, gather into islands, atoms also pass straight between those and the solids, which can speed etching as well as growth, though a step's values are a lone adatom's. Other atoms first have to leave theirs.", "simulation": "Our own mean-field rate equations, with 15 sites a nm² and nothing fitted to measurements, ran from the clean face for up to 100 cycles. Residues can go on building up for thousands, so even a growth that isn't marked as still changing may later fall, or stop. By-products never return, one with a metal, Si or B but no C or H leaves no faster than its vapour pressure in that functional allows (where it isn't also a reactant, and the calculated solids and 100 Pa of O2 can make it up; RPBE's is often many powers of ten above the others', and can give false etching), and the face keeps its structure. In a cycle, residues stay on top and block the face, and a solid that their chemical potentials favour is only noted. The precursor was also run by itself, on the steps that all its cycles on this face share, and once more with its metal's carbides, nitrides, oxides and phosphides free to grow and one atomic layer of the film within reach. Any carbon of its own can also become graphite, with no barrier, in a third such run, and in no other. In those three its own O, and its N except on a nitride, are crowded as its other fragments are. No other solid has a surface of its own, so the model can miss the growth of an oxide that ends a real window. The cycles ended sooner only where they repeated exactly, or were very slow to integrate. Any others are marked as still changing if their deposit varied by over 5% plus 0.005 atoms a nm² in the last 30, unless they swing. A swing's mean can depend on the time steps. The metal and each calculated compound of the film's two elements can grow, with no barrier to nucleation or to mixing, though a bare metal atom reaches a compound only through its pure solid, and one atomic layer of the earlier film can react in each cycle, or in the whole of a reactant's run by itself. Many windows rest on that depth. Pt2Si3 is left out, as it's unstable to PtSi and Si at 300 °C in all four functionals. Si or B that nothing takes up stays adsorbed, so its dose limits itself by assumption. Bare foreign adatoms that are under 1e-20 a site name no solid, unless the face also holds islands of them, or bare carbon chains. A gas whose solids weren't calculated is assumed to have another halide's vapour pressure: PtCl2 takes PtI2's. In rev-vdW-DF2 at 300 °C, 37 pairs of one metal's like chlorides, bromides and iodides, of which at least one was under 100 Pa, differed by a mean 0.8 powers of ten (6% of the free energy of vaporisation), and Mo's and Rh's fluorides by up to 4.", "crowding": "A fragment's binding weakens as in DFT's layers of it, or of one with the same two or more atoms other than H, and steeply beyond the densest, which a small cell can make too sharp for a large ligand. Any other, and NH3, is raised by the layer's spreading pressure times its van der Waals footprint, and if it's volatile by at most its binding. Any attraction in DFT's layers is left out, unless single atoms gather into islands. A gas with a calculated vapour pressure counts as volatile above 1e-4 Pa, a sharp switch that can itself start or stop the growth. Only this cycle's own layers lend their curves, so another cycle on this face may crowd the same fragment differently. A molecule that may lie on top of the layer takes almost no room, so one that evaporates slowly can pile up past a layer. A metal complex's saddle is raised as its reactants are, and any other by the mean of its two sides. There are no hydrogen bonds between unlike species, so NH3 and H2O are hindered too much. In 5678 of our rev-vdW-DF2 calculations of a fragment or a saddle in a layer of another, made after this rule was chosen, the mean rise was 0.52 eV, and 0.80 eV by this rule, whose mean error was 0.50 eV (77% of the rises' mean size). 40% of those layers were of O, CO, Cl or F, and 75% on pure metals. A full layer can jam, since a step's products need their whole size in it, which can give a false lack of growth. Growth can be very sensitive to those sizes: making one residue 7% smaller cut one cycle's a hundredfold, and giving fragments that differ only in H their own sizes, in place of one, moved some onsets by over 200 K, in several functionals alike. The model also assumes that H crowds only H, that bare metal atoms crowd only each other, that a co-reactant's own O, N, halogen, Si, B, Al or Zn species crowd only each other (but for O beside a halide or oxide precursor), and that all the rest crowd each other. In DFT's layers those groups do crowd each other. The assumption stands in for a real layer's defects and for reactions on top of it, so the groups' amounts can add up to more than a real face holds. One further run has a single group."}, "checks_against_measurements": ["This model missed our pass mark against published processes (70% of each outcome right, and temperatures within 50 K, better than guessing their median and 75% in order). So did an earlier version, whose cases guided its changes. It ran at its own doses, on flat faces, and is fitted to no case, but wasn't built blind to any. Growth counted, self-limited or not, at any temperature that the paper tried, unless one foreign solid stayed favoured. The figures are rev-vdW-DF2's. Its new cases are too few for a pass. Of 6 processes that grew the metal, it grew it in 3, but all of those are just old cases with one more dose. In 6 that grew an oxide or a nitride, it grew no metal, but nothing else either. For 7 precursors, its temperatures of decomposition were a mean 219 K from the published ones (42% of the absolute temperature; +162 K with its sign), or 120 K (23%; +40 K) if their carbon can become graphite, against 85 K for guessing their median. Many of the published ones are only upper bounds, and one is disputed. On the old cases, which are no test of the changes, it grew the metal in 19 of the 24 that did (RPBE in 4, and rev-vdW-DF2 in 2 if every adsorbate crowds every other), and wrongly in 3 of the 11 that didn't. It was off by 78 K (16%; +58 K) in 18 lowest reported temperatures of growth, against 47 K for guessing, and by 267 K (50%; +255 K) in 8 of decomposition, or 126 K (24%; +37 K) with graphite, against 86 K. Temperatures outside 50 to 650 °C count as those ends, and without graphite 9 of the 15 precursors didn't decompose below 650 °C. Most of the processes that grew the metal burn the ligands of Ru, Rh or Ir, and none confirms the model's growth from a chloride, or of a silicide or an aluminide.", "Against the tabulated enthalpies of 26 whole reactions of 12 precursors (halides, carbonyls and RuO₄), for each molecule of precursor, the mean absolute error was 1.57 eV (47% of the mean size) in rev-vdW-DF2, 1.59 (47%) in r²SCAN+rVV10, 1.94 (57%) in optB88-vdW and 1.76 (52%) in RPBE. Every one was too far uphill in every method, so the methods' spread doesn't show this error. VASP repeated three of them in all but RPBE, and was a further 0.05 to 0.36 eV uphill (2% to 13% of the error). In rev-vdW-DF2, 93 differences between them of over 0.3 eV (5.1 on average) were 15% off, and 95% had the right sign. So rev-vdW-DF2 missed our pass mark (0.5 eV and 15%). For 3 that burn two precursors' ligands, the mean absolute error was 5.53 eV (8.9% of the mean size) in rev-vdW-DF2, 4.46 (7.1%) in r²SCAN+rVV10, 5.67 (9.1%) in optB88-vdW and 4.88 (7.8%) in RPBE. So rev-vdW-DF2 missed our pass mark (the same).", "Against 15 barriers of small molecules on Ru, Rh, Ir and NiAl, derived from measurements (three are those of functionals that match molecular beams, one of them RPBE), the mean absolute error was 0.41 eV (46% of the mean size) in rev-vdW-DF2, 0.50 (55%) in r²SCAN+rVV10, 0.35 (39%) in optB88-vdW and 0.16 (18%) in RPBE. On average rev-vdW-DF2 put the 7 from the gas 0.56 eV (77%) too low, the 5 splittings on the surface 0.29 eV (31%) too low and the 3 recombinations 0.28 eV (22%) too high. In rev-vdW-DF2, 29 differences between them of over 0.2 eV (0.87 on average) were 58% off, and 86% had the right sign. So rev-vdW-DF2 missed our pass mark (0.2 eV and 25%, with differences under 50% off and 85% right in sign). RPBE met it. Trends between faces are barely tested. No measured case had a halogen, a precursor or a large ligand, or was on Mo or a silicide.", "Against 9 binding energies of H, O and small molecules on Ru, Rh and Ir, derived from measurements, the mean absolute error was 0.33 eV (29% of the mean size) in rev-vdW-DF2, 0.49 (43%) in r²SCAN+rVV10, 0.33 (29%) in optB88-vdW and 0.29 (25%) in RPBE. In rev-vdW-DF2, all of them were too strong. RPBE's error is mostly that of NH₃ and two alkanes, which it binds too weakly or not at all. In rev-vdW-DF2, 7 differences between them of over 0.2 eV (0.61 on average) were 25% off, and 100% had the right sign. So rev-vdW-DF2 missed our pass mark (0.2 eV and 25%, with differences under 50% off and 85% right in sign). Trends between faces are barely tested. No measured case had a halogen, a precursor or a large ligand, or was on Mo or a compound."], "this_network": {"fragments": 55, "steps": {"with a saddle": 62, "with no saddle on their lowest proposed path": 5, "dropped, since a fragment of theirs falls apart by itself": 2}, "layers": 11}, "how_steps_are_given": "Each functional's list is the reaction energy and the barrier (electronic, in eV), and log10 of the rate constant per second at 200, 300 and 400 °C. All are for the bare face, and count from reactants that lie apart, so crowding changes them. A rate is the constant times each reactant's coverage, and a landing's is for one site at its dose's pressure. The bonds and the prefactor are rev-vdW-DF2's, and the prefactor goes with the electronic barrier at 300 °C. The lists of fastest steps rank only scissions, chosen transfers and desorption, and not additions or most other reverse steps, which may be faster.", "cycle": {"simulation": "rev-vdW-DF2's at 225 °C", "outcome": "unlimited growth, off the film's composition, with solid Pt5P2 favoured", "its last cycle's balance for each Pt atom, to two figures, without traces but with side reactions, which an endless supply of gas can make huge": "Pt(PF3)4(g) → Pt(s) + 4 PF3(g)", "route": "One closed route along that cycle's net flows, for one unit of Pt. Others run beside it, so its net reaction needn't be the balance. On balance this route takes up no SiHCl3 and H2.", "net": {"reaction": "Pt(PF3)4(g) → Pt(s) + 4 PF3(g)", "electronic energy, and free energy at 200, 300 and 400 °C with each gas at 1 bar, in eV": {"rev-vdW-DF2": [1.66, -0.88, -1.35, -1.81], "r²SCAN+rVV10": [2.51, -0.03, -0.5, -0.97], "optB88-vdW": [1.62, -0.92, -1.39, -1.86], "RPBE": [1.5, -1.04, -1.52, -1.98]}, "agreement": "The functionals agree on the sign at 300 °C, where they differ by up to 1.02 eV, or 86% of its mean size.", "by_other_methods": {"about": "Enthalpy at 298 K, partly from measurement. The gases and the solid's free atoms are in each method, in Gaussians, with rev-vdW-DF2's vibrations. The atoms condense by their elements' measured enthalpies of sublimation (CRC Handbook, 2000), and a compound forms from its elements in rev-vdW-DF2. It has no spin–orbit coupling, whose lowering of a heavy atom would put deposition further downhill. No rate or simulation uses it. Against the tabulated enthalpies of 12 reductions of gaseous halides and oxides by H₂, the mean absolute error was 0.46 eV (20% of the mean size) in ωB97M-V, 0.55 (23%) in ωB97M(2) and 0.35 (15%) in CCSD(T). So ωB97M-V missed our pass mark (0.5 eV and 15%). On the 26 reactions by which the slabs' methods were checked, the mean absolute error was 0.72 eV (21% of the mean size) in ωB97M-V, 0.85 (25%) in ωB97M(2) and 0.32 (9.4%) in CCSD(T). On the 3 that burn ligands, the mean absolute error was 1.68 eV (2.7% of the mean size) in ωB97M-V, 1.68 (2.7%) in ωB97M(2) and 0.32 (2.1%) in CCSD(T) (on the 1 that gave a value). No scored case had Rh or Ir.", "enthalpy_at_25_°C_eV": {"CCSD(T)": 1.7, "ωB97M-V": 1.4, "ωB97M(2)": 1.92}}}, "doses": [{"dose": "Pt(PF3)4", "sum": "Pt(PF3)4(g) → Pt(s) + 4 PF3(g)", "steps": [{"step": "Pt(PF3)4(g) → Pt(PF3)4*", "rev-vdW-DF2": [-0.52, 0.0, 3.5, 3.4, 2.9], "r²SCAN+rVV10": [-0.66, 0.0, 3.5, 3.5, 3.5], "optB88-vdW": [-0.73, 0.0, 3.5, 3.5, 3.5], "RPBE": [0.27, 0.27, -4.2, -3.5, -2.9]}, {"step": "Pt(PF3)4* → Pt(PF3)3* + PF3*", "note": "Its top is the highest of several saddles.", "rev-vdW-DF2": [-0.8, 0.45, 7.6, 8.5, 9.0], "r²SCAN+rVV10": [-1.0, 0.34, 8.8, 9.4, 9.9], "optB88-vdW": [-0.74, 0.42, 7.9, 8.7, 9.3], "RPBE": [0.1, 1.14, 0.3, 2.4, 3.9], "bonds_at_the_saddle": "Pt–P 2.44 Å", "log10_prefactor": 12.4}, {"step": "Pt(PF3)3* → Pt(PF3)2* + PF3*", "rev-vdW-DF2": [-0.38, 0.36, 9.7, 10.4, 10.8], "r²SCAN+rVV10": [-0.52, 0.48, 8.4, 9.3, 9.9], "optB88-vdW": [-0.27, 0.34, 9.9, 10.5, 11.0], "RPBE": [-0.21, 0.34, 9.9, 10.5, 11.0], "bonds_at_the_saddle": "Pt–P 2.78 Å", "log10_prefactor": 13.5}, {"step": "Pt(PF3)2* → Pt(PF3)* + PF3*", "rev-vdW-DF2": [0.64, 0.89, 3.6, 5.3, 6.4], "r²SCAN+rVV10": [0.73, 1.08, 1.6, 3.6, 5.0], "optB88-vdW": [0.64, 0.85, 4.0, 5.6, 6.7], "RPBE": [0.62, 0.93, 3.2, 4.9, 6.1], "bonds_at_the_saddle": "Pt–P 3.22 Å", "log10_prefactor": 13.1}, {"step": "Pt(PF3)* → Pt* + PF3*", "rev-vdW-DF2": [1.43, 1.55, -2.6, 0.3, 2.3], "r²SCAN+rVV10": [1.61, 1.87, -6.1, -2.6, -0.2], "optB88-vdW": [1.4, 1.48, -2.0, 0.7, 2.6], "RPBE": [2.0, 2.0, -8.3, -4.5, -1.9], "bonds_at_the_saddle": "Pt–P 3.18 Å", "log10_prefactor": 13.8}, {"step": "PF3* → PF3(g)", "times": "4", "rev-vdW-DF2": [0.45, 0.45, 12.8, 13.1, 13.1], "r²SCAN+rVV10": [0.71, 0.71, 9.9, 11.0, 11.8], "optB88-vdW": [0.45, 0.45, 12.7, 13.1, 13.1], "RPBE": [-0.21, 0.0, 13.0, 13.1, 13.1], "log10_prefactor": 17.0}, {"step": "Pt* → Pt(s)", "reaction_energy_eV": {"rev-vdW-DF2": -0.51, "r²SCAN+rVV10": -0.51, "optB88-vdW": -0.49, "RPBE": -0.42}}]}]}, "competing_reactions": {"fastest_steps_of_each_reactant_and_ligand": {"Pt(PF3)4*": [{"step": "Pt(PF3)4* → Pt(PF3)4(g)", "rev-vdW-DF2": [0.52, 0.52, 12.4, 13.1, 13.1], "r²SCAN+rVV10": [0.66, 0.66, 10.9, 12.0, 12.6], "optB88-vdW": [0.73, 0.73, 10.1, 11.3, 12.1], "RPBE": [-0.27, 0.0, 13.0, 13.1, 13.1], "log10_prefactor": 17.6}, {"step": "Pt(PF3)4* → Pt(PF3)3* + PF3*", "values": "as above"}], "SiHCl3*": [{"step": "SiHCl3* → SiHCl3(g)", "rev-vdW-DF2": [0.37, 0.37, 12.6, 13.0, 13.1], "r²SCAN+rVV10": [0.42, 0.42, 12.1, 12.6, 13.0], "optB88-vdW": [0.49, 0.49, 11.3, 12.0, 12.5], "RPBE": [-0.23, 0.0, 13.0, 13.1, 13.1], "log10_prefactor": 16.3}, {"step": "SiHCl3* → SiCl3* + H*", "rev-vdW-DF2": [-1.34, 0.31, 9.5, 9.9, 10.2], "r²SCAN+rVV10": [-1.62, 0.29, 9.6, 10.0, 10.3], "optB88-vdW": [-1.28, 0.38, 8.7, 9.2, 9.7], "RPBE": [-1.25, 0.34, 9.1, 9.6, 10.0], "bonds_at_the_saddle": "Si–H 1.63 Å", "log10_prefactor": 12.6}, {"step": "SiHCl3* → SiHCl2* + Cl*", "rev-vdW-DF2": [-1.38, 0.47, 7.3, 8.2, 8.8], "r²SCAN+rVV10": [-1.63, 0.49, 7.1, 8.0, 8.7], "optB88-vdW": [-1.32, 0.49, 7.1, 8.1, 8.7], "RPBE": [-1.29, 0.69, 5.0, 6.3, 7.2], "bonds_at_the_saddle": "Si–Cl 2.13 Å", "log10_prefactor": 12.4}], "H2*": [{"step": "H2* → H2(g)", "rev-vdW-DF2": [0.05, 0.05, 11.8, 11.7, 11.6], "r²SCAN+rVV10": [0.05, 0.05, 11.8, 11.8, 11.7], "optB88-vdW": [0.07, 0.07, 11.6, 11.5, 11.5], "RPBE": [-0.01, 0.0, 12.4, 12.3, 12.1], "log10_prefactor": 12.2}, {"step": "H2* → 2 H*", "rev-vdW-DF2": [-1.23, 0.43, 6.1, 6.7, 7.1], "r²SCAN+rVV10": [-1.59, 0.31, 7.4, 7.8, 8.0], "optB88-vdW": [-1.2, 0.5, 5.3, 6.1, 6.6], "RPBE": [-1.2, 0.5, 5.4, 6.1, 6.6], "bonds_at_the_saddle": "H–H 0.98 Å", "log10_prefactor": 10.5}], "PF3*": [{"step": "PF3* → PF3(g)", "values": "as above"}, {"step": "PF3* → PF2* + F*", "rev-vdW-DF2": [-1.29, 0.72, 6.5, 7.8, 8.7], "r²SCAN+rVV10": [-1.45, 0.92, 4.4, 6.0, 7.2], "optB88-vdW": [-1.25, 0.7, 6.8, 8.0, 8.9], "RPBE": [-1.57, 0.63, 7.5, 8.6, 9.4], "bonds_at_the_saddle": "F–P 1.85 Å", "log10_prefactor": 14.1}]}, "the_precursor_alone": {"about": "One dose and purge of the precursor on the clean face at 400 °C, in rev-vdW-DF2's simulation.", "gases_given_off_less_taken_up_per_nm2": {"PF3(g)": 8.0, "Pt(PF3)4(g)": -2.0}, "left_on_each_nm2": {}, "one_of_its_routes": "5 PtSi(s) + Pt(PF3)4(g) → Pt6Si5(s) + 4 PF3(g)", "steps": [{"step": "Pt(PF3)4(g) → Pt(PF3)4*", "values": "as above"}, {"step": "Pt(PF3)4* → Pt(PF3)3* + PF3*", "values": "as above"}, {"step": "Pt(PF3)3* → Pt(PF3)2* + PF3*", "values": "as above"}, {"step": "Pt(PF3)2* → Pt(PF3)* + PF3*", "values": "as above"}, {"step": "Pt(PF3)* → Pt* + PF3*", "values": "as above"}, {"step": "PF3* → PF3(g)", "times": "4", "values": "as above"}, {"step": "Pt* → Pt(s)", "values": "as above"}, {"step": "6 PtSi(s) → Pt6Si5(s) + Si*", "reaction_energy_eV": {"rev-vdW-DF2": 0.8, "r²SCAN+rVV10": 0.7, "optB88-vdW": 0.73, "RPBE": 0.7}}, {"step": "Pt(s) + Si* → PtSi(s)", "reaction_energy_eV": {"rev-vdW-DF2": -1.54, "r²SCAN+rVV10": -1.6, "optB88-vdW": -1.52, "RPBE": -1.53}}]}, "by_thermodynamics": {"about": "Each reactant's most favourable overall reaction by itself or with the film, whatever its rate, among the calculated solids and this network's gases, by rev-vdW-DF2's free energy at 300 °C.", "Pt(PF3)4": {"reaction": "5 PtSi(s) + Pt(PF3)4(g) → 2 Pt2Si(s) + 2 PtP2(s) + 3 SiF4(g)", "electronic energy, and free energy at 200, 300 and 400 °C with each gas at 1 bar, in eV": {"rev-vdW-DF2": [-10.28, -11.28, -11.47, -11.65], "r²SCAN+rVV10": [-10.92, -11.92, -12.11, -12.29], "optB88-vdW": [-10.7, -11.71, -11.89, -12.07], "RPBE": [-9.52, -10.53, -10.71, -10.89]}, "agreement": "The functionals agree on the sign at 300 °C, where they differ by up to 1.40 eV, or 12% of its mean size."}, "SiHCl3": {"reaction": "SiHCl3(g) → 1/4 Si(s) + 3/4 SiCl4(g) + 1/2 H2(g)", "electronic energy, and free energy at 200, 300 and 400 °C with each gas at 1 bar, in eV": {"rev-vdW-DF2": [-0.01, -0.08, -0.09, -0.1], "r²SCAN+rVV10": [0.0, -0.07, -0.08, -0.09], "optB88-vdW": [0.0, -0.06, -0.07, -0.09], "RPBE": [0.08, 0.01, 0.0, -0.01]}, "agreement": "The functionals disagree on the sign at 300 °C, where they differ by up to 0.09 eV."}, "H2": "none"}, "decomposition_in_the_gas": {"method": "Single points in Gaussian bases in our DFT code, on PBE0-D3(BJ) structures, for the single steps that a search with the learned potential OrbMol-v2 found likeliest. Saddles have transition-state theory's rates, and bonds that break without one a ceiling, from rejoining at every collision. The rates are for 10 Pa of the vapour in 100 Pa of N2, and are forward ones alone, so less is lost where the products rejoin. Surfaces, chains and routes of several steps aren't counted, and can be far faster. Against 5 measured rates of silanes' and aluminium alkyls' eliminations at high pressure, the rates were off by a mean factor of 18.1 in ωB97M-V, 19.8 in PBE0-D3(BJ) and 86.0 in r²SCAN-D4. As free-energy barriers, in ωB97M-V, 8 differences between them of over 0.2 eV (0.68 on average) were 29% off, and 100% had the right sign. So ωB97M-V missed our pass mark (tenfold, with differences under 50% off and 85% right in sign). No transition metal's rate was checked, nor the slowing at low pressure. These rates aren't in the simulation.", "Pt(PF3)4": {"fastest_at_400_°C": "Pt(PF3)4 → Pt(PF3)3 + PF3", "log10 of a ceiling on the calculated channels' forward rate per second at 200, 300 and 400 °C": {"ωB97M-V": [6.3, 6.7, 6.8], "PBE0-D3(BJ)": [6.0, 6.6, 6.7], "r²SCAN-D4": [5.8, 6.5, 6.7], "ωB97M(2)": [6.0, 6.6, 6.7], "CCSD(T)": [6.3, 6.7, 6.8]}}, "SiHCl3": {"fastest_at_400_°C": "SiHCl3 → SiCl2 + HCl", "log10 of the calculated channels' forward rate per second at 200, 300 and 400 °C": {"ωB97M-V": [-18.0, -12.5, -8.6], "PBE0-D3(BJ)": [-16.2, -11.0, -7.4], "r²SCAN-D4": [-15.6, -10.5, -7.0], "ωB97M(2)": [-18.8, -13.1, -9.2], "CCSD(T)": [-18.4, -12.8, -8.9]}}, "H2": {"fastest_at_400_°C": "H2 → 2 H", "log10 of a ceiling on the calculated channels' forward rate per second at 200, 300 and 400 °C": {"ωB97M-V": [-39.8, -31.6, -25.8], "PBE0-D3(BJ)": [-38.0, -30.1, -24.5], "r²SCAN-D4": [-39.4, -31.3, -25.6], "ωB97M(2)": [-39.8, -31.6, -25.8], "CCSD(T)": [-40.2, -31.9, -26.1]}}}}, "simulated_growth": {"about": "Simulated every 25 °C. Growth is the metal's atoms a nm² in the last cycle, and counts from 0.15. It's unlimited, as in chemical vapour deposition, if it's over 30 or if a dose of the precursor by itself still deposits over a quarter as much after 200 to 1,900 s of it, on the shared steps, which lack any traps or routes that this cycle's add. That deposit may then still be changing, by tenfold or more. What one reactant deposits otherwise is named at about that share, and etching is a net loss of the metal. Such rates assume an endless supply of gas. Self-limited growth needn't be saturated, since the cycle may clear the residues that stop a reactant by itself. A window is where growth is self-limited, the metal's share of the deposit is within 9 at.% of the film's, the precursor doesn't go on depositing with its residues, and no foreign solid is named. One is named only if it's favoured at the end of every dose (in unlimited growth, of the precursor's), among the elements and the incomplete set of compounds, nearly all binary, that were calculated. The face also has to hold over one atom a nm² of each of its foreign elements, even if only in whole ligands, so a solid may be favoured within a window too. Of several, the one that gains most for each of its atoms is named, though another may be more stable. Wherever growth passed those tests as self-limited, up to five cycles were also run with the precursor's dose 100 times as long, and likewise with that of any co-reactant with Al or Zn. The precursor's part of a deposit is its metal, and that co-reactant's is all the rest. Unless that part was then under 4.5 atoms a nm², or under 7.5 times the usual growth, whole runs followed with the dose 10 and 100 times as long, and one that swings gives its mean. A rise from one length to the next is steep if each usual dose's length adds over 0.15 atoms a nm², and over a quarter of the usual growth. Growth doesn't count as self-limited where that part passes 45 atoms a nm² (80 for the precursor on a metal, with a co-reactant of Si or B, or with one of Al or Zn where the precursor alone deposits under 0.15) with or after a steep rise, even if it then levels off. Where the hundredfold dose gave under 45, but over 13.5 and over 22.5 times the usual growth, a dose 1,000 times as long was run too, which counts only if its own rise is steep. All those runs start from the clean face, which a longer dose can poison sooner, so a rise can be missed. The amounts are given up to 400 °C, and not for the further runs. All four functionals put every checked deposition from a halide, a carbonyl or RuO4 too far uphill, by about half of its enthalpy's mean size, so a lack of growth, or etching, may be false even where they agree.", "doubt": "Any metal from the precursor by itself grows at this compound face's rates, though it would soon cover the face, so such growth may be false. Growth counts as self-limited at 550 to 600 °C in rev-vdW-DF2; 500 to 625 °C in r²SCAN+rVV10; 375 to 650 °C in optB88-vdW, though it's unlimited at a lower temperature. Only thresholds tell the two apart, so it may still rise in step with the dose. Near or below the simulated amounts of Pt*, DFT's layers rebuild the face or react, so their saturation is unsure, and a real face may go on reacting.", "rev-vdW-DF2": {"outcomes": {"50 to 175 °C": "no growth of PtSi", "200 °C": "no growth of PtSi, with solid Pt5P2 favoured", "225 °C": "unlimited growth, off the film's composition, with solid Pt5P2 favoured", "250 to 425 °C": "unlimited growth, off the film's composition", "450 to 475 °C": "unlimited growth, off the film's composition; the precursor by itself deposits more if its residues can form Pt5P2", "500 °C": "unlimited growth, off the film's composition", "525 °C": "unlimited growth, off the film's composition; the precursor by itself deposits more if its residues can form Pt5P2", "550 °C": "self-limited growth, off the film's composition; the precursor by itself deposits more if its residues can form Pt5P2", "575 to 600 °C": "self-limited growth, off the film's composition", "625 to 650 °C": "growth, off the film's composition; the deposit rises steeply with a longer dose of Pt(PF3)4, to several layers"}, "°C": [100, 150, 200, 250, 300, 350, 400], "Pt in a cycle": [0, 0, 0, 0.55, 0.94, 1.5, 1.9], "Si in a cycle": [0, 0, 0, 0, 0.0065, 0.019, 0.1], "Pt from the precursor alone": [0, 0, 0, 0.24, 0.89, 1.5, 1.6], "at_200_°C_where_the_cycles_give_no_growth": {"left_on_each_nm2": {"Pt*": 5.9, "Cl*": 5.1, "H*": 5.0, "Pt(PF3)*": 1.4}, "most_limiting_step": "Pt(PF3)* → Pt* + PF3*, in the dose and purge of SiHCl3. Its barrier on the bare face is 1.55 eV. Made ten times faster both ways, it raises the growth a few cycles later from 0.00057 to 0.0027, the most of 19 tried that pile up no residue. Over the last 20 of 200 more cycles the mean growth is 0.28 with that haste, and 0.069 without. It makes a bare adatom, which real growth may not need."}}, "r²SCAN+rVV10": {"°C": [100, 150, 200, 250, 300, 350, 400], "Pt in a cycle": [0, 0, 0, 0.011, 0.36, 3.0, 5.0], "Si in a cycle": [0, 0, 0, 0.011, 0, 0, 0.011], "Pt from the precursor alone": [0, 0, 0, 0, 0.078, 1.1, 4.9], "still_changing_in_the_last_cycle": "475 to 600 °C", "at_275_°C_where_the_cycles_give_no_growth": {"left_on_each_nm2": {"Cl*": 5.1, "H*": 5.0, "Pt(PF3)*": 4.5}, "most_limiting_step": "Pt(PF3)* → Pt* + PF3*, in the dose and purge of SiHCl3. Its barrier on the bare face is 1.87 eV. Made ten times faster both ways, it raises the growth a few cycles later from 0.0006 to 0.0018, the most of 6 tried that pile up no residue. Over the last 20 of 200 more cycles the mean growth is 0.61 with that haste, and 0.074 without. It makes a bare adatom, which real growth may not need."}}, "optB88-vdW": {"outcomes": {"50 to 150 °C": "no growth of PtSi", "175 °C": "no growth of PtSi, with solid Pt5P2 favoured", "225 to 325 °C": "unlimited growth, off the film's composition, with solid PtP2 favoured", "350 °C": "unlimited growth, off the film's composition, with solid PtP2 favoured; the precursor by itself deposits more if its residues can form Pt5P2", "375 to 650 °C": "self-limited growth, off the film's composition"}, "°C": [100, 150, 200, 250, 300, 350, 400], "Pt in a cycle": [0, 0.032, 0.28, 2.9, 6.2, 19, 25], "Si in a cycle": [0, 0, 0, 0, 0, 0.013, 0.054], "Pt from the precursor alone": [0, 0.0061, 0.058, 1.2, 5.9, 9.6, 0.043], "the same if its residues can form solids": [0, 0.0061, 0.058, 1.2, 5.9, 16, 0.033], "atoms a nm² in a cycle with longer doses of Pt(PF3)4": {"375 °C, where a longer dose's amounts are still changing": {"times as long": [1, 10, 100], "Pt": [26, 42, 15], "Si": [0.024, 0.022, 0.021]}, "400 °C, where a longer dose's amounts are still changing": {"times as long": [1, 10, 100], "Pt": [25, 8.3, 8.6], "Si": [0.054, 0.053, 0.052]}}, "still_changing_in_the_last_cycle": "175 and 375 to 575 °C", "earlier_cycles_that_did_grow_where_the_last_doesn't,_if_ten_or_more": {"175 °C": 27}, "at_175_°C_where_the_cycles_give_no_growth": {"left_on_each_nm2": {"Pt*": 13, "H*": 5.1, "Cl*": 5.1, "Pt(PF3)*": 4.5}, "most_limiting_step": "Pt(PF3)* → Pt* + PF3*, in the dose and purge of SiHCl3. Its barrier on the bare face is 1.48 eV. Made ten times faster both ways, it raises the growth a few cycles later from 0.04 to 0.35, the most of 5 tried that pile up no residue. Over the last 20 of 200 more cycles the mean growth is 0.34 with that haste, and 0.037 without. It makes a bare adatom, which real growth may not need."}}, "RPBE": {"outcomes": {"50 to 650 °C": "no growth of PtSi"}, "°C": [100, 150, 200, 250, 300, 350, 400], "Pt in a cycle": [0, 0, 0, 0, 0, 0, 0], "Si in a cycle": [0, 0, 0, 0, 0, 0, 0], "Pt from the precursor alone": [0, 0, 0, 0, 0, 0, 0], "at_400_°C_where_the_cycles_give_no_growth": {"left_on_each_nm2": {"Cl*": 1.7, "Si*": 0.26, "H*": 0.1}}}, "rev-vdW-DF2, if every adsorbate crowds every other": {"50 to 450 °C": "no growth of PtSi", "475 to 525 °C": "self-limited growth", "550 to 650 °C": "self-limited growth, off the film's composition"}, "rev-vdW-DF2, if a metal atom can join or leave the film with one halogen, as at a kink": {"50 to 175 °C": "no growth of PtSi", "200 °C": "no growth of PtSi, with solid Pt5P2 favoured", "225 °C": "unlimited growth, off the film's composition, with solid Pt5P2 favoured", "250 to 425 °C": "unlimited growth, off the film's composition", "450 to 475 °C": "unlimited growth, off the film's composition; the precursor by itself deposits more if its residues can form Pt5P2", "500 °C": "unlimited growth, off the film's composition", "525 °C": "unlimited growth, off the film's composition; the precursor by itself deposits more if its residues can form Pt5P2", "550 °C": "self-limited growth, off the film's composition; the precursor by itself deposits more if its residues can form Pt5P2", "575 to 600 °C": "self-limited growth, off the film's composition", "625 to 650 °C": "growth, off the film's composition; the deposit rises steeply with a longer dose of Pt(PF3)4, to several layers"}}, "one_simulated_cycle": {"about": "Cycle 100 of rev-vdW-DF2's simulation at 225 °C, on each nm². Only the largest amounts are given.", "doses": [{"dose": "Pt(PF3)4", "gases_given_off_less_taken_up": {"PF3(g)": 0.72, "Pt(PF3)4(g)": -0.23, "H2(g)": 0.038}, "left_after_its_purge": {"Pt*": 13, "Cl*": 5.1, "H*": 4.9, "Pt(PF3)*": 1.3}, "change_in_solids": {"Pt(s)": 0.046}}, {"dose": "SiHCl3", "gases_given_off_less_taken_up": {"PF3(g)": 0.094, "H2(g)": 0.077}, "left_after_its_purge": {"Pt*": 13, "Cl*": 5.1, "H*": 4.8, "Pt(PF3)*": 1.2}, "change_in_solids": {"Pt(s)": 0.093}}, {"dose": "H2", "gases_given_off_less_taken_up": {"H2(g)": -0.12, "PF3(g)": 0.085}, "left_after_its_purge": {"Pt*": 13, "Cl*": 5.1, "H*": 5.0, "Pt(PF3)*": 1.1}, "change_in_solids": {"Pt(s)": 0.085}}]}, "simulated_window_up_to_400_°C": {"rev-vdW-DF2": "none", "r²SCAN+rVV10": "none", "optB88-vdW": "none", "RPBE": "none", "agreement": "No functional has one.", "rev-vdW-DF2, if every adsorbate crowds every other": "none", "rev-vdW-DF2, if a metal atom can join or leave the film with one halogen, as at a kink": "none", "self-limited growth, without the window's other conditions": {"rev-vdW-DF2": "none", "r²SCAN+rVV10": "300 °C", "optB88-vdW": "200 and 375 to 400 °C", "RPBE": "none"}}}